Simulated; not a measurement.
{"formula": "KPb2Cl5", "space_group": "P2_1/c", "property": "the electronic and static permittivities, Born charges and optical vibrations at Γ", "method": {"name": "the dielectric response, starting from the crystal as relaxed in revPBE+D3", "program": "our DFT code", "run_in": "revPBE+D3", "as_run": ["Our DFT code calculated the response to a field and the vibrations at Γ by perturbation theory in revPBE+D3, for the relaxed crystal."], "by_quantity": ["birefringence: revPBE+D3, of the electrons alone, at long wavelengths; in size", "refractive index: revPBE+D3, of the electrons alone, at long wavelengths"], "in_general": "Perturbation theory gives the electronic permittivity and, except in most magnets, the Born charges. Where it can't take the ground state's functional, another stands in. Harmonic vibrations give the ions' part. Against measurements, r²SCAN's electronic permittivity was typically 5% off (HSE06's 2%), at worst 31% high or 66% low, and the top frequency 3%. Across 120 crystals, r²SCAN's static permittivity was typically 4% off below 20, and 21% above. Our DFT code gives the electrons' response and force constants. A repeat uses VASP. Our own scripts take slopes where runs give only forces or Berry phases, impose symmetry and sum rules, find the modes, and apply Gonze and Lee's formulas."}, "notes": ["Our DFT code calculated the response to a field and the vibrations at Γ by perturbation theory in revPBE+D3, for the relaxed crystal."], "values": {"electronic_permittivity": 4.05, "static_permittivity": 21.2, "refractive_index": 2.013, "birefringence": 0.045, "lowest_optical_vibration_at_Γ_in_cm⁻¹": 30, "highest_vibration_at_Γ_without_the_longitudinal_shift_in_cm⁻¹": 214, "highest_vibration_at_Γ_with_the_longitudinal_shift_in_cm⁻¹": 225}, "structure": {"cell": {"a": 8.886, "b": 7.911, "c": 12.521, "beta": 90.04}, "sites": [["K", "4e", 0.0095, 0.0538, 0.3305], ["Pb", "4e", 0.2464, 0.5653, 0.4938], ["Pb", "4e", 0.5056, 0.0153, 0.3252], ["Cl", "4e", 0.0408, 0.1794, 0.0836], ["Cl", "4e", 0.2657, 0.6879, 0.721], ["Cl", "4e", 0.2737, 0.1573, 0.8118], ["Cl", "4e", 0.2773, 0.5391, 0.9984], ["Cl", "4e", 0.4581, 0.1671, 0.0978]], "relaxed_in": "revPBE+D3", "starting_structure": "a measured one from the Crystallography Open Database"}, "notes_on_the_results": {"notes": ["Electronic permittivity ε∞, with the ions held: 4.05 along b, and from 3.96 to 4.14 in the plane of a and c, with a mean of 4.05. Well below the gap and above the vibrations, the mean gives a refractive index of 2.013, and the birefringence is 0.045.", "Born charges in e, as means over directions, with their range over an element's sites: K +1.37, Pb +3.31 to +3.41, Cl −1.77 to −1.53.", "Static permittivity, with the ions free and the cell held: 24.0 along b, and from 15.7 to 24.0 in the plane of a and c, with a mean of 21.2. Of the 17.2 that the ions add to the mean, 2.54 comes from the vibration at 78 cm⁻¹ (kinetic energy 65% Cl, 18% K and 17% Pb), 2.15 from that at 46 cm⁻¹ (52% Pb, 30% Cl and 18% K) and 1.69 from that at 89 cm⁻¹ (78% Cl and 15% K). The lowest vibration that adds 0.1 or more is at 37 cm⁻¹ (94% Pb), and adds 0.35. The polar vibrations' mean frequency, weighted by what each adds and taken over inverse squares, is 68 cm⁻¹.", "Optical vibrations at Γ, without the longitudinal shift, run from 30 to 214 cm⁻¹, and number 93. The lowest one's kinetic energy is 95% Pb, and the highest one's 99% Cl. With the field that a long polar wave brings, the highest frequency in any direction is 225 cm⁻¹, and that vibration's kinetic energy is 87% Cl."]}, "run_times": {"this_calculation": ["Our DFT code, revPBE+D3 DFPT Γ-point phonons, permittivity and Born charges with their ground state (32 atoms, 12 k-points, 192-point k-mesh for the field's response in a reduced basis): 20 min on 16 vCPUs (AMD EPYC)."]}}